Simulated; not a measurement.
{"formula": "PbHg2UO6", "space_group": "R-3", "property": "relaxed structure and formation energy", "method": {"name": "r²SCAN", "program": "dft", "known_error": "On compounds of Pa to Cm in our tests, with or without rVV10, it missed over 50 measured formation enthalpies by 0.07 to 0.08 eV per atom and 147 volumes by 2.2% on average. Its competing phases and elements may have used any of our builds. Put on one zero, their energies agreed within 0.13 meV per atom in nine of ten, but about one magnetic run in fifty ended in another state."}, "notes": ["A learned potential took the relaxation's first steps, and DFT finished it. No distortion of lower symmetry was looked for, except any that an order of spins or orbitals brings, so the crystal may be unstable against one.", "The values with spin–orbit coupling rest on a further run, with no atom moved. All the others leave it out. With Pa to Cm we haven't tested the coupling's effect on the formation energy against measurement, and it can differ much between functionals and between programs.", "The hull is built from a list of measured and predicted phases of these elements, in the same method. Most of those were relaxed by a learned potential and then loosely by DFT, which in a few left the potential's cell as it was.", "In our tests the cohesive energies of Th to Cm missed by up to 1 eV per atom.", "Without spin–orbit coupling, which lowers free atoms of Tl, Pb, Bi and Po, the cohesive energy is too high.", "Our list of phases has no other structure of this formula, so none was compared.", "Uranium has no stable isotope, so this crystal is radioactive.", "Where empty 5f levels set the gap, that in r²SCAN can be far narrower than a hybrid functional's, and we haven't tested it against measurement.", "With spin–orbit coupling a gap in r²SCAN is usually too narrow, so it needn't be nearer the real one than the gap without."], "structure": {"cell": {"a": 5.974, "c": 15.273}, "sites": [["Pb", "3a", 0, 0, 0], ["Hg", "6c", 0, 0, 0.2596], ["U", "3b", 0, 0, 0.5], ["O", "18f", 0.0075, 0.2882, 0.5802]], "relaxed_in": "r²SCAN", "before_relaxation": {"source": "a calculated one from the Alexandria database", "space_group": "R-3", "cell": {"a": 6.029, "c": 15.549}, "sites": [["Pb", "3a", 0, 0, 0], ["Hg", "6c", 0, 0, 0.2594], ["U", "3b", 0, 0, 0.5], ["O", "18f", 0.0099, 0.2886, 0.5794]]}}, "values": {"formation_energy_eV_per_atom": -1.673, "energy_above_hull_meV_per_atom": 91, "cohesive_energy_eV_per_atom": 4.3, "band_gap_eV": 1.54, "gap_is_direct": false, "least_direct_gap_eV": 1.58, "density_g_per_cm3": 9.95, "volume_Å3_per_atom": 15.73, "magnetic_order": "none", "formation_energy_with_spin_orbit_eV_per_atom": -1.663, "band_gap_with_spin_orbit_eV": 1.35, "least_direct_gap_with_spin_orbit_eV": 1.42, "dimensions_of_bonding": 3, "is_polar": false, "nearest_neighbours_Å": {"U–O": 2.1, "Hg–O": 2.19, "Pb–O": 2.5}, "neighbours": {"Pb": "6 O at 2.50 Å [PbO₆ octahedron, angles 85 to 95°]", "Hg": "3 O at 2.19 Å [HgO₃ trigonal plane]", "U": "6 O at 2.10 Å [UO₆ octahedron]", "O": "1 U at 2.10 Å, 1 Hg at 2.19 Å and 1 Pb at 2.50 Å"}, "shortest_distances_of_other_pairs_Å": {"Pb–Hg": 3.63, "Hg–U": 3.67}, "lowest_mixture_of_other_formulas": [{"formula": "PbUO4", "space_group": "Pbcm", "share_of_atoms": 0.6, "formation_energy_eV_per_atom": -2.671, "structure_is_from": "the Materials Project"}, {"formula": "HgO", "space_group": "Pnma", "share_of_atoms": 0.4, "formation_energy_eV_per_atom": -0.403, "structure_is_from": "the Materials Project"}], "energy_above_that_mixture_meV_per_atom": 91}, "notes_on_the_results": {"notes": ["Through its 6 O, Pb shares corners with 6 Hg and 6 U. Through its 3 O, Hg shares corners with 3 Pb and 3 U. Through its 6 O, U shares corners with 6 Pb and 6 Hg.", "The formation energy is relative to fcc Pb, solid Hg, α-U and O₂ molecules.", "No moments survive from a start with parallel spins.", "The band gap is indirect, from the zone-boundary point k = (0.5, 0, 0.5) to Γ. The least direct gap lies at the zone-boundary point k = (0.5, 0, 0.5). Here k is in the reciprocal axes of the conventional cell."]}, "run_times": {"relaxation_and_ground_state": ["The learned potential PET-OMat, first guess at the structure, which DFT may not use (10 atoms): 8 s on 4 vCPUs (Intel Xeon).", "r²SCAN single point, 3 runs (10 atoms): from 9 s (50 k-points) to 13 s (4×4×4 k-mesh, spin-polarised) on 4 vCPUs (Intel Xeon), summing to 33 s.", "r²SCAN relaxation (10 atoms, 4×4×4 k-mesh, 8 steps): 76 s on 4 vCPUs (Intel Xeon).", "r²SCAN single point with band energies, 3 runs (10 atoms, 4×4×4 k-mesh): from 8 s (bands at 26 k-points) to 15 s (bands at 30 k-points) on 4 vCPUs (Intel Xeon), summing to 34 s.", "r²SCAN+SOC single point with band energies, 2 runs (10 atoms, 50 k-points): 10 s (with a search for the band edges over many further k-points) and 11 s (bands at 10 k-points) on 16 vCPUs (Intel Xeon).", "Together these used 16 vCPU-minutes."]}}